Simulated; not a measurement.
{"material": "amorphous Hf₀.₈La₀.₂O₁.₉ on GaN", "family": "amorphous insulators on GaN and silicon carbide", "design": {"channel": "GaN", "host": "Hf", "guest": "La", "share": 0.2, "nitrogen": 0}, "what": "one cell of amorphous Hf₀.₈La₀.₂O₁.₉", "formula": "Hf24La6O57", "method": "Quenched from the melt with the learned potential PET-MAD, which also gave the vibrations, and relaxed with its cell in r²SCAN (our DFT code). The gap with vibrations is from one snapshot, so its difference from the gap at rest is noisy. A gap is at Γ. It passes over one filled level for every 20 anions, and up to as many empty ones that are spread over fewer than ten atoms. The optical permittivity is from r²SCAN in VASP.", "check_against_measurements": {"summary": "Barriers for holes were compared with 18 photoemission values from three groups, mostly of simple oxides on GaN. A change of insulator within one group's values was 0.63 eV off, against 1.03 eV for predicting no change, but among the metal oxides alone it was hardly better than predicting no change. Barriers for electrons failed the same check (1.6 eV off, no better than no change), and oxynitrides, the interface's own dipole and the other properties are unchecked.", "properties": {"barrier for holes": {"bar": "missed, with an error in a change of 0.63 eV, where 0.5 was allowed and predicting no change gives 1.03", "least_change_taken_as_resolved": "0.65 eV"}}, "failed": {"barrier for electrons": "an error in a change of 1.63 eV, against a bar of 0.50 and 1.60 for predicting no change"}}, "known_limit": "Against 12 measured cases on GaN and SiC, ten of this method's conduction edges were within about 0.8 eV, as often high as low. MgO's was about 3 eV too low, and that of an oxide of Al and Ti 1.5 eV too high. So a change in the barrier for electrons between insulators was no better than predicting none.", "caveats": ["By our own rule, a cell is partly crystallised if its cations' strongest Bragg peak is over half a perfect crystal's. Glassy ones have 0.15 to 0.4 of it, and some lie between.", "The hybrid's gaps of these glasses can miss those of real films by about 2 eV either way. Silica's is 9.9 eV against a measured 8.9 (Afanas'ev and Stesmans, 2000), and MgO's barriers on GaN are 2.3 eV for holes and 0.1 for electrons, against a measured 1.2 and 2.8 (Supardan and colleagues, 2019)."], "quench_ps": 13.8, "partly_crystallised": false, "density_g_cm3": 8.0, "optical_permittivity_zz": 3.948, "gap_ev": {"r2scan": 4.492, "hse06": 5.533, "dielectric_dependent_pbe0": 6.312, "dielectric_dependent_pbe0_with_vibrations": 5.903}, "cations": {"Hf": {"anions_around": 6.0, "median_bond_angstrom": 2.078}, "La": {"anions_around": 7.167, "median_bond_angstrom": 2.542}}, "largest_force_left_ev_angstrom": 0.028, "structure_from_learned_potential": {"lattice_angstrom": [[10.781, 0.0, 0.0], [0.0, 10.781, 0.0], [0.0, 0.0, 10.781]], "sites_fractional": [["Hf", 0.5944, 0.2197, 0.2814], ["O", 0.0411, 0.1136, 0.75], ["Hf", 0.3492, 0.3497, 0.0581], ["Hf", 0.2416, 0.1416, 0.3187], ["O", 0.2493, 0.3217, 0.389], ["Hf", 0.3646, 0.1075, 0.8135], ["La", 0.1009, 0.9895, 0.5698], ["O", 0.2732, 0.759, 0.9124], ["O", 0.7591, 0.7325, 0.0552], ["Hf", 0.1327, 0.4192, 0.265], ["La", 0.8984, 0.1565, 0.1503], ["O", 0.5597, 0.7151, 0.8466], ["Hf", 0.9677, 0.6842, 0.4365], ["O", 0.4907, 0.9694, 0.8391], ["O", 0.0348, 0.1694, 0.9847], ["O", 0.5614, 0.3259, 0.4329], ["O", 0.4653, 0.1667, 0.6547], ["O", 0.9638, 0.3876, 0.8162], ["O", 0.79, 0.3225, 0.5705], ["Hf", 0.6383, 0.2737, 0.9854], ["O", 0.2301, 0.252, 0.1643], ["Hf", 0.2146, 0.5873, 0.0285], ["O", 0.7987, 0.5548, 0.7616], ["O", 0.9706, 0.3245, 0.2896], ["O", 0.2068, 0.3915, 0.9462], ["La", 0.8855, 0.5121, 0.9855], ["Hf", 0.1333, 0.7013, 0.7561], ["O", 0.6411, 0.4631, 0.9425], ["O", 0.8599, 0.8248, 0.4909], ["O", 0.6858, 0.1826, 0.8276], ["O", 0.317, 0.96, 0.6831], ["Hf", 0.773, 0.9709, 0.4277], ["O", 0.842, 0.9542, 0.2473], ["O", 0.1247, 0.7962, 0.448], ["La", 0.3447, 0.3495, 0.5675], ["Hf", 0.027, 0.9985, 0.8957], ["O", 0.4448, 0.2287, 0.9422], ["Hf", 0.4456, 0.003, 0.5399], ["O", 0.6058, 0.6106, 0.5894], ["O", 0.3688, 0.8641, 0.4199], ["O", 0.4595, 0.8821, 0.0752], ["O", 0.0672, 0.1138, 0.3663], ["O", 0.9332, 0.7006, 0.2575], ["O", 0.0691, 0.6182, 0.9034], ["O", 0.2924, 0.4903, 0.1871], ["Hf", 0.5205, 0.7131, 0.4512], ["Hf", 0.928, 0.4626, 0.647], ["O", 0.5325, 0.3466, 0.1509], ["La", 0.6493, 0.9213, 0.9625], ["O", 0.0333, 0.6137, 0.6257], ["O", 0.3022, 0.6731, 0.693], ["O", 0.8594, 0.9721, 0.9776], ["O", 0.6479, 0.1263, 0.1111], ["O", 0.7655, 0.1764, 0.3424], ["O", 0.6374, 0.0582, 0.5419], ["O", 0.4679, 0.0959, 0.3327], ["Hf", 0.9327, 0.2377, 0.4515], ["O", 0.623, 0.5773, 0.3473], ["O", 0.0596, 0.5049, 0.1139], ["Hf", 0.2577, 0.8869, 0.0524], ["O", 0.2819, 0.9843, 0.2144], ["O", 0.2566, 0.2486, 0.7415], ["O", 0.0664, 0.8872, 0.055], ["La", 0.5529, 0.5917, 0.1276], ["O", 0.4457, 0.7232, 0.2628], ["O", 0.0582, 0.8669, 0.7592], ["O", 0.121, 0.5673, 0.3742], ["O", 0.5752, 0.3934, 0.6732], ["Hf", 0.0991, 0.2704, 0.8433], ["Hf", 0.6209, 0.5518, 0.7777], ["O", 0.6127, 0.877, 0.3652], ["O", 0.0387, 0.3342, 0.5676], ["Hf", 0.901, 0.8252, 0.1332], ["Hf", 0.2564, 0.6995, 0.3506], ["Hf", 0.4606, 0.9146, 0.2564], ["O", 0.3967, 0.5301, 0.9912], ["Hf", 0.6715, 0.4707, 0.4891], ["O", 0.2863, 0.1023, 0.4958], ["O", 0.3713, 0.6024, 0.4586], ["O", 0.8034, 0.3215, 0.0571], ["O", 0.2306, 0.0257, 0.923], ["Hf", 0.4141, 0.8024, 0.764], ["O", 0.8511, 0.534, 0.4825], ["O", 0.8941, 0.0743, 0.5314], ["O", 0.2235, 0.7275, 0.1583], ["Hf", 0.6499, 0.2142, 0.6526], ["O", 0.5114, 0.834, 0.606]]}, "structure_after_r2scan": {"lattice_angstrom": [[10.758, -0.215, 0.087], [-0.215, 10.73, -0.099], [0.087, -0.099, 10.848]], "sites_fractional": [["Hf", 0.5964, 0.2208, 0.2817], ["O", 0.04, 0.109, 0.7529], ["Hf", 0.3497, 0.3479, 0.0576], ["Hf", 0.2353, 0.1397, 0.3193], ["O", 0.2454, 0.3213, 0.3874], ["Hf", 0.3619, 0.1073, 0.8114], ["La", 0.0887, 0.9866, 0.5707], ["O", 0.276, 0.7598, 0.9112], ["O", 0.7548, 0.7269, 0.0587], ["Hf", 0.1342, 0.4179, 0.2615], ["La", 0.8943, 0.1586, 0.1484], ["O", 0.5634, 0.7219, 0.8409], ["Hf", 0.9683, 0.6864, 0.432], ["O", 0.4882, 0.9732, 0.8405], ["O", 0.0353, 0.1725, 0.9831], ["O", 0.5599, 0.3291, 0.4304], ["O", 0.4645, 0.1674, 0.6539], ["O", 0.9612, 0.389, 0.8144], ["O", 0.7892, 0.3257, 0.57], ["Hf", 0.6373, 0.2733, 0.9869], ["O", 0.2295, 0.2487, 0.1644], ["Hf", 0.2193, 0.5844, 0.0239], ["O", 0.7975, 0.5592, 0.76], ["O", 0.9705, 0.3226, 0.2904], ["O", 0.2098, 0.3886, 0.9465], ["La", 0.8859, 0.5145, 0.9864], ["Hf", 0.1361, 0.7025, 0.7571], ["O", 0.6443, 0.4615, 0.9415], ["O", 0.8687, 0.8328, 0.4886], ["O", 0.6862, 0.1834, 0.8283], ["O", 0.3154, 0.9574, 0.6825], ["Hf", 0.7729, 0.972, 0.4285], ["O", 0.8412, 0.9565, 0.2488], ["O", 0.1273, 0.7983, 0.4447], ["La", 0.3431, 0.3448, 0.5647], ["Hf", 0.0318, 0.9966, 0.8999], ["O", 0.444, 0.2292, 0.9408], ["Hf", 0.4424, 0.0033, 0.5382], ["O", 0.5981, 0.6119, 0.5932], ["O", 0.3699, 0.862, 0.4173], ["O", 0.4631, 0.8794, 0.076], ["O", 0.0606, 0.1114, 0.3647], ["O", 0.9316, 0.7021, 0.2556], ["O", 0.0746, 0.6111, 0.9002], ["O", 0.2959, 0.492, 0.1846], ["Hf", 0.5193, 0.7111, 0.4516], ["Hf", 0.9272, 0.4658, 0.6484], ["O", 0.5315, 0.3449, 0.1509], ["La", 0.6485, 0.9172, 0.9566], ["O", 0.0346, 0.6185, 0.6247], ["O", 0.3034, 0.67, 0.6925], ["O", 0.8619, 0.9676, 0.9835], ["O", 0.6468, 0.1257, 0.1111], ["O", 0.7636, 0.1757, 0.3449], ["O", 0.6369, 0.0571, 0.5454], ["O", 0.4751, 0.0928, 0.3388], ["Hf", 0.9314, 0.2404, 0.4529], ["O", 0.6252, 0.579, 0.3524], ["O", 0.0627, 0.5001, 0.1121], ["Hf", 0.2597, 0.8867, 0.0538], ["O", 0.2882, 0.9844, 0.2155], ["O", 0.2558, 0.2473, 0.7426], ["O", 0.067, 0.8844, 0.0574], ["La", 0.5569, 0.5893, 0.1333], ["O", 0.4476, 0.721, 0.2626], ["O", 0.057, 0.8645, 0.7626], ["O", 0.1154, 0.5677, 0.369], ["O", 0.5777, 0.3932, 0.6742], ["Hf", 0.0945, 0.2732, 0.84], ["Hf", 0.6198, 0.5526, 0.7812], ["O", 0.6147, 0.8749, 0.3649], ["O", 0.0395, 0.3384, 0.5699], ["Hf", 0.8977, 0.8267, 0.1351], ["Hf", 0.2575, 0.699, 0.3474], ["Hf", 0.465, 0.9137, 0.2562], ["O", 0.4028, 0.5305, 0.9893], ["Hf", 0.6703, 0.4749, 0.4937], ["O", 0.2827, 0.101, 0.4931], ["O", 0.3658, 0.6014, 0.4551], ["O", 0.8024, 0.3253, 0.0601], ["O", 0.2307, 0.0243, 0.9263], ["Hf", 0.4176, 0.8036, 0.7611], ["O", 0.8512, 0.5372, 0.4849], ["O", 0.8896, 0.0807, 0.5372], ["O", 0.2258, 0.7269, 0.1558], ["Hf", 0.6508, 0.2138, 0.6558], ["O", 0.5105, 0.8373, 0.6022]]}, "run_times": ["r²SCAN and HSE06 on the channel's crystal in our DFT code (4 atoms): 11 s on 16 vCPUs (Intel Xeon).", "melt, quench and vibrations of the glass with PET-MAD, 6 runs (87 atoms): 775 to 842 s each on 4 vCPUs (Intel Xeon).", "r²SCAN relaxation of the glass in our DFT code, 6 runs (87 atoms): 113 to 552 s each on 16 vCPUs (AMD EPYC, Intel Xeon).", "levels of the glass in our DFT code, once with HSE06 and twice with dielectric-dependent PBE0, 6 runs (87 atoms): 281 to 565 s each on 16 vCPUs (AMD EPYC).", "melt and quench of the insulator on the channel with PET-MAD, 10 runs (293 atoms): 813 to 1,729 s each on 16 vCPUs (AMD EPYC, Intel Xeon).", "r²SCAN relaxation of the stack in our DFT code, 10 runs (383 atoms): 530 to 1,262 s each on 16 vCPUs (AMD EPYC, Intel Xeon)."]}